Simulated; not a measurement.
{"material": "amorphous Ge₂₈Si₂₁Ga₂₀Te₃₁", "family": "selector and phase-change alloys", "design": {"base": "Ge", "second": "Si", "second_percent": 21, "third": "Te", "third_percent": 31, "fourth": "Ga", "fourth_percent": 20}, "nominal_atomic_percent": {"Ga": 20.0, "Ge": 28.0, "Si": 21.0, "Te": 31.0}, "method": "A learned potential (a NEP) cooled 6 melts of about 100 atoms (starting temperature 1200 K) at 0.7 K/ps, under 0.3 GPa, and another, PET-MAD, annealed them. r²SCAN+rVV10 then relaxed each glass's atoms and volume at 0 K. The melts were cooled under a load, which was chosen to bring six trial glasses near their measured densities. So fast a quench leaves more disorder than a real glass has, and the composition may really crystallise or unmix. The cells were relaxed in r²SCAN+rVV10 at one k-point, without spin, first by VASP and then more tightly by our DFT code, which moved a cell's atoms by up to 1.93 Å. The density, the neighbours, the spectrum and HSE06's levels are our DFT code's, of the cells as it left them. The moduli, the formation energy and any dielectric constant are VASP's, of the cells as VASP had left them. A cell counts as relaxed if no force is over 0.15 eV/Å. A learned potential proposes how the ions follow a strain or a field, and directions in which it slides are pinned. That can leave one cell's modulus a fifth too high. The moduli are Voigt's averages, an upper bound. Neighbours are counted within 0.4 Å of the sum of their covalent radii but not across four-membered rings, and their means are over the atoms. The mean bond length averages each kind of bond's median. The formation energy is from the elements' crystals and molecules, whose runs had their own cutoff and k-meshes, with no correction. The electrons' responses are plain r²SCAN's. The spectrum is our DFT code's, of independent electrons on a 2×2×2 mesh, with the empty bands raised by HSE06's shift. Tauc's line is fitted where α is 100,000 to 400,000 per cm. The index is at 1550 nm, from that spectrum alone. The index leaves out the defects' absorption, below the Tauc gap or under 0.25 eV in r²SCAN. From that cut up to the foot of the range of Tauc's fit, or to 0.2 eV above the cut if that is higher, ε₂ is capped by a curve of Tauc's form, (1 − cut/E)², which is scaled to meet the spectrum there, so that ε₂ falls to zero with no step. That shape is a choice. The index's standard error holds the cut and the cap still. A nearly gapless cell's index can be a fifth from the others'. In plain r²SCAN the mean gap of the cells is 0.42 eV at Γ, but 0.27 eV on the spectrum's mesh, so a gap at Γ can overstate a cell's band gap.", "check_against_measurements": {"summary": "Against measurements on chalcogenide films and glasses, this method's mean error, and its root-mean-square error in a change, were: density 3% low and 4% (32 cases, and 1 with no value); Young's modulus 14% low and 20% (32 cases); index 7% high and 11% (18 cases); dielectric constant κ 4% high and 24% (8 cases, and 2 with no value); Tauc gap 22% low and 29% (27 cases). Over amorphous materials of all sorts, they were 1% high and 2% for 50 bond lengths, and 1% high and 13% for 53 coordination numbers. Between like materials the Tauc gap did no better than predicting no change. There were too few cases to judge dielectric constant κ. No formation energy or thermal conductivity was compared. The check didn't have the cap on the spectrum, or our DFT code's relaxation, spectra and levels, so the errors with those are untested.", "properties": {"density": {"bar": "met", "least_change_taken_as_resolved": "10%"}, "Young's modulus": {"bar": "missed, with an error in a change of 20%, against a bar of 13% and 44% for predicting no change", "least_change_taken_as_resolved": "22%"}, "refractive index": {"bar": "missed, with an error in a change of 11%, against a bar of 3.5% and 22% for predicting no change", "least_change_taken_as_resolved": "13%"}, "mean bond length": {"bar": "missed, with an error in a change of 2.7% among films, against a bar of 2% and 22% for predicting no change", "least_change_taken_as_resolved": "4%"}, "mean coordination number": {"bar": "missed, with an error in a change of 13% (15% among films), against a bar of 10% and 69% for predicting no change", "least_change_taken_as_resolved": "17%"}}, "failed": {"Tauc gap, between like materials": "an error in a change of 29%, against a bar of 9% and 24% for predicting no change"}}, "density_g_per_cm3": {"mean": 4.981, "standard_error": 0.023, "cells": 6}, "youngs_modulus_gpa": null, "refractive_index": {"mean": 4.163, "standard_error": 0.07, "cells": 6}, "tauc_gap_ev": {"mean": 0.725, "standard_error": 0.083, "cells": 6}, "mean_coordination": {"mean": 3.557, "standard_error": 0.017, "cells": 6}, "mean_bond_length_angstrom": {"mean": 2.541, "standard_error": 0.004, "cells": 6}, "formation_energy_ev_per_atom": {"mean": 0.011, "standard_error": 0.003, "cells": 6}, "reuss_lower_bound_on_youngs_modulus_gpa": null, "neighbours": {"Ga": {"Ga": {"number": 0.167, "median_distance_angstrom": 2.453}, "Ge": {"number": 0.908, "median_distance_angstrom": 2.469}, "Si": {"number": 0.717, "median_distance_angstrom": 2.403}, "Te": {"number": 2.167, "median_distance_angstrom": 2.692}}, "Ge": {"Ga": {"number": 0.649, "median_distance_angstrom": 2.469}, "Ge": {"number": 1.381, "median_distance_angstrom": 2.48}, "Si": {"number": 0.994, "median_distance_angstrom": 2.412}, "Te": {"number": 0.881, "median_distance_angstrom": 2.692}}, "Si": {"Ga": {"number": 0.683, "median_distance_angstrom": 2.403}, "Ge": {"number": 1.325, "median_distance_angstrom": 2.412}, "Si": {"number": 1.286, "median_distance_angstrom": 2.357}, "Te": {"number": 0.706, "median_distance_angstrom": 2.559}}, "Te": {"Ga": {"number": 1.398, "median_distance_angstrom": 2.692}, "Ge": {"number": 0.796, "median_distance_angstrom": 2.692}, "Si": {"number": 0.478, "median_distance_angstrom": 2.559}}}, "spectrum": {"note": "Near and below the gap it includes the defect states that so fast a quench leaves. There one cell's transition can dominate, and so coarse a mesh can exaggerate it.", "photon_energy_ev": [0.2, 0.7, 1.2, 1.7, 2.2, 2.7, 3.2, 3.7], "epsilon_2": [0.0, 3.999, 5.61, 8.194, 11.672, 14.589, 16.915, 17.511]}, "each_cells_hse06_gap_between_levels_at_gamma_ev": [0.425, 0.767, 0.797, 0.374, 0.94, 0.476], "hse06_shift_of_the_spectrum_ev": 0.295, "each_cells_refractive_index": [4.43, 4.183, 3.99, 4.169, 3.962, 4.228], "notes_on_the_results": {"why_null": "Values of youngs_modulus_gpa and reuss_lower_bound_on_youngs_modulus_gpa that aren't known to be sound are left out.", "remarks": ["Cell 1 gave no response to a field. As VASP had left it, its gap in r²SCAN is under 0.25 eV, which is too narrow for a finite field.", "Cell 3 gave no response to a field. As VASP had left it, its gap in r²SCAN is under 0.25 eV on the spectrum's finer mesh, which is too narrow for a finite field, and its response is left out.", "Cell 4 gave no response to a field. As VASP had left it, its gap in r²SCAN is under 0.25 eV, which is too narrow for a finite field.", "HSE06's highest filled and lowest empty levels at Γ may be a defect's.", "HSE06's shift is how much further apart it puts the six levels on each side of the gap, on average, than r²SCAN does.", "Tauc's line is fitted to the cells' mean r²SCAN spectrum of independent electrons, raised by HSE06's shift, where α is 100,000 to 400,000 cm⁻¹.", "The cells that have a spectrum have a mean density of 4.981 g/cm³.", "These cells' mean spectrum absorbs at the index's wavelength (α is about 40,000 cm⁻¹, before any cap), so that figure is the real part.", "The index depends on the place and the shape of its cut. With a linear ramp from 0.2 eV below the cut to 0.2 eV above it, in place of the cap, it would be 4.253."]}, "run_times": ["melt and quench on a learned NEP in LAMMPS, and an anneal on PET-MAD-S 1.6, 6 runs (100 atoms): 1,034 to 1,267 s each on 4 vCPUs (AMD EPYC).", "r²SCAN+rVV10 relaxation in our DFT code, 6 runs (100 atoms): 60 to 188 s each on 8 vCPUs (AMD EPYC).", "r²SCAN optical spectrum and HSE06 levels in our DFT code, 6 runs (100 atoms): 101 to 160 s each on 16 vCPUs (AMD EPYC, Intel Xeon)."]}